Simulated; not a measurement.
{"formula": "Y6Zn2Ga", "space_group": "Immm", "property": "Bader charges", "method": {"name": "r²SCAN, with Bader's analysis of the density", "program": "our DFT code", "known_error": "In our tests on over 100 crystals, our DFT code's and VASP's mean charges of an element differed by 0.01 e in the median, and by about 0.3 e at most, in perchlorates, where our DFT code's match a calculation with all the electrons."}, "notes": ["Sites are numbered by element in the order of the structure's list, and are given only where an element's atoms differ by 0.05 e or more.", "A Bader charge is not an oxidation state: in a salt it's usually smaller, and in an alloy it also counts how the atoms share the space.", "Our own script averages the atoms' charges, and gives any maximum of the density on a bond between two like atoms of a non-metal or metalloid to those atoms.", "Electrons between the atoms, as in an electride, count as an atom's unless the density has a maximum there."], "values": {"mean_charges_e": {"Y": 1.05, "Zn": -1.91, "Ga": -2.49}, "charges_of_unlike_sites_e": {"Y1": 1.19, "Y2": 0.77, "Y3": 1.21, "Zn1": -1.87, "Zn2": -1.96, "Ga1": -2.43, "Ga2": -2.55}, "mean_basin_volumes_Å3": {"Y": 22.9, "Zn": 30.4, "Ga": 41.8}}, "structure": {"cell": {"a": 9.744, "b": 9.809, "c": 10.04}, "sites": [["Y", "8l", 0, 0.21, 0.1783], ["Y", "8m", 0.3041, 0, 0.2413], ["Y", "8n", 0.3226, 0.2681, 0], ["Zn", "4e", 0.1385, 0, 0], ["Zn", "4i", 0, 0, 0.3763], ["Ga", "2b", 0, 0.5, 0.5], ["Ga", "2d", 0.5, 0, 0.5]], "relaxed_in": "r²SCAN", "starting_structure": "a calculated one from the Alexandria database"}, "ground_state": {"method": "r²SCAN", "program": "our DFT code", "energy_above_hull_meV_per_atom": 51, "magnetic_order": "none"}, "run_times": {"this_property": ["Our DFT code, r²SCAN single point with Bader charges (18 atoms, 192 k-points): 22 s on 16 vCPUs (AMD EPYC)."]}}